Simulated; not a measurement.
{"formula": "Co3Ge7", "space_group": "Im-3m", "property": "electron–phonon coupling and superconductivity", "method": {"name": "Harmonic phonons and their coupling to the electrons by linear response in r²SCAN, without spin–orbit coupling, and then the isotropic Eliashberg equations, with an assumed μ* of 0.13, the conventional value (arXiv:cond-mat/9604124), which we take at the phonons' root mean square energy", "program": "dft", "known_error": "In our tests on 39 superconductors it gave 0.3 to 5.5 times the measured transition temperature, and typically 1.3 times, on 20 its λ was typically 1.5 times the value inferred from experiment, and a few metals that hardly superconduct, or don't, got transitions of up to 12 K."}, "notes": ["The mesh of phonons stands for a supercell 14 Å wide. The electrons' smearing of 0.4 eV, with which the phonons were calculated, can hide a weak charge-density wave. For the sums over the Fermi surface, the phonons and their coupling were interpolated onto a much denser mesh.", "A transition temperature of zero means that none was found down to 0.1 K.", "The remaining notes are on the crystal's structure and ground state.", "r²SCAN puts the magnetic metals Cr, Fe and Co too low in energy beside many of their compounds, so one that has been made can seem unstable, most of all where that element is among its competing phases."], "caution": "Some of these results are doubtful; see the notes after them.", "values": {"electron_phonon_coupling_lambda": 0.11, "lambda_by_the_element_that_moves": {"Co": 0.03, "Ge": 0.08}, "three_lowest_branches_share_of_lambda_percent": 8, "most_strongly_coupled_share_of_the_zone_that_gives_half_of_lambda_percent": 42, "superconducting_temperature_K": 0.0, "superconducting_temperature_at_other_mu_star_K": {"0.10": 0, "0.16": 0}, "superconducting_temperature_anisotropic_K": 0.0, "sommerfeld_coefficient_with_phonon_enhancement_mJ_per_K2_per_mol_of_formula_units": 3.4, "states_of_both_spins_at_fermi_level_per_eV_per_atom": 0.13, "plasma_energy_eV": 1.7, "root_mean_square_fermi_speed_1e6_m_per_s": 0.34, "coupling_weighted_logarithmic_mean_phonon_energy_meV": 20, "coupling_weighted_root_mean_square_phonon_energy_meV": 23, "lambda_times_mean_square_phonon_energy_meV2": 58, "phonon_energy_below_which_half_of_lambda_lies_meV": 21, "highest_phonon_energy_meV": 38}, "structure": {"cell": {"a": 8.319}, "sites": [["Co", "12e", 0.3444, 0, 0], ["Ge", "12d", 0.25, 0, 0.5], ["Ge", "16f", 0.1647, 0.1647, 0.1647]], "relaxed_in": "r²SCAN", "starting_structure": "a calculated one from the Alexandria database"}, "ground_state": {"method": "r²SCAN", "program": "dft", "energy_above_hull_meV_per_atom": 102, "magnetic_order": "none"}, "notes_on_the_results": {"notes": ["The density of states is averaged over much less than 0.1 eV, and a mean over that range differs from it.", "With an eighth of the points on the mesh for the Fermi surface, λ comes out 5% lower. That is usually mostly the coarser mesh's own error, and no error bar. The full mesh's density of states is within 3% of the converged one. The phonons' own mesh wasn't refined."]}, "run_times": {"this_property": ["r²SCAN single point, 2 runs (20 atoms): 11 s (32 k-points) and 16 s (7×7×7 k-mesh) on 4 vCPUs (Intel Xeon).", "r²SCAN relaxation (20 atoms, 5×5×5 k-mesh, 2 steps): 7 s on 16 vCPUs (Intel Xeon).", "r²SCAN DFPT electron–phonon coupling with its ground state, Boltzmann resistivity and Eliashberg equations (20 atoms, 4×4×4 k-mesh, 2×2×2 q-mesh, 12×12×12 fine k- and q-mesh): 18 min on 60 vCPUs (Intel Xeon).", "Together these used 18 vCPU-hours."]}}